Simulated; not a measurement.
{"formula": "Bi2Se2S", "space_group": "R3m", "property": "point defect", "of": {"defect": "S on Bi's site", "site": ["Bi", "3a", 0, 0, 0.1981]}, "method": {"name": "r²SCAN+rVV10 supercell at one k-point, searched from several starting structures in PBEsol, corrected for its size, and set against HSE06's band edges", "program": "VASP 6.6.1, with our DFT code for the band edges and the permittivity, and pydefect 0.10.1 for the correction"}, "notes": ["Charges from +1 to −1 were calculated, in a supercell of 50 atoms whose images lie 10.9 Å apart. There, at one mean-value k-point, away from Γ, VASP relaxed twelve defect structures with PBEsol, and then, with r²SCAN+rVV10, the best at each charge that the defect held. A relaxation stops, often at its first step in the second functional, once it is predicted to gain under 4 meV more in the first or 8 meV in the second, and that gain is counted. One that runs out of steps may have up to 50 meV left. The size correction (after Kumagai and Oba) uses a static permittivity of 13 to 83 by axis. Of two sites it is on the one that is lowest at a charge of +1, by 0.15 eV in PBEsol. Its other charges were started only there, and on another site its levels may differ.", "Only the nearest neighbours are listed, so longer bonds may be left out.", "The remaining notes are on the crystal's structure and ground state.", "The ground state's two gaps alone don't show whether spin–orbit coupling has inverted the bands.", "Without spin–orbit coupling, the gap in r²SCAN+rVV10 of a compound of Pb, Bi or Po can be far wider than the real one, as it is in PbTe and Bi₂Te₃.", "With spin–orbit coupling a gap in r²SCAN+rVV10 is usually too narrow, unless the bands are inverted, so it needn't be nearer the real one than the gap without."], "values": {"host_band_gap_eV": 1.11, "stable_charges": [1, -1], "transition_levels": [{"charges": "+1/-1", "above_valence_band_eV": 0.53, "below_conduction_band_eV": 0.59}], "formation_energy_with_fermi_level_at_valence_band_top_eV": {"+1": 0.61, "0": 1.35, "-1": 1.66}, "formation_energy_with_fermi_level_in_mid_gap_eV": 1.1, "growth_for_these_energies": {"favours_the_defect": "most", "chemical_potentials_from_elements_at_0_K_eV": {"S": -0.03, "Bi": -1.1}, "in_equilibrium_with": ["the phases into which the crystal would decompose, in its place", "elemental Se", "solid Bi₂S₃ from the Materials Project", "solid Bi₂Se₃ from the Materials Project"]}, "opposite_growth": {"chemical_potentials_from_elements_at_0_K_eV": {"S": -0.76, "Bi": 0.0}, "in_equilibrium_with": ["the phases into which the crystal would decompose, in its place", "elemental Bi", "solid Bi₂S₃ from the Materials Project"], "adds_to_formation_energy_eV": 1.83}, "capture_of_a_carrier": {"charge_before": 0, "captures": "hole", "zero_phonon_line_eV": 0.74, "relaxation_energy_eV": 0.44, "mean_phonon_energy_meV": 11, "huang_rhys_factor": 41.3, "classical_barrier_to_nonradiative_capture_eV": 0.05, "emission_peak_if_radiative_eV": null, "emission_width_at_300_K_eV": null}}, "structure": {"cell": {"a": 4.104, "c": 28.899}, "sites": [["Bi", "3a", 0, 0, 0], ["Bi", "3a", 0, 0, 0.1981], ["Se", "3a", 0, 0, 0.3876], ["Se", "3a", 0, 0, 0.5985], ["S", "3a", 0, 0, 0.8168]], "relaxed_in": "r²SCAN+rVV10", "starting_structure": "a calculated one from the Open Quantum Materials Database"}, "ground_state": {"method": "r²SCAN+rVV10", "program": "our DFT code", "energy_above_hull_meV_per_atom": 23, "magnetic_order": "none"}, "notes_on_the_results": {"notes": ["Aligned by the mean electrostatic potential, HSE06's valence-band top lies 0.19 eV below r²SCAN+rVV10's, and its conduction-band bottom 0.06 eV above r²SCAN+rVV10's, whose gap is 0.87 eV with the supercell's settings. These values leave out spin–orbit coupling, which narrows the ground state's gap by 0.65 eV. Unless it is said below, a deep level stays put while those edges move, so its depth changes by that edge's shift.", "The level (+1/−1) takes more than one electron at once (negative U), and there the charge 0 lies 0.22 eV higher.", "At a charge of +1, it has 3 S at 2.09 Å, where Bi had 3 S at 2.75 Å and 3 Se at 3.06 Å (of which 3 Se are now 3.39 Å away), and lies 0.4 Å off the site. At a charge of −1, it has 2 S at 2.06 Å, where Bi had 3 S at 2.75 Å and 3 Se at 3.06 Å (of which 3 Se are now 3.29 to 3.60 Å away and 1 S is now 3.33 Å away), and lies 0.7 Å off the site.", "These energies put the crystal 21 meV per atom above its competing phases of other formulas, which is within the functional's error, so it is taken as level with them, which narrows the chemical potentials' range or fixes them.", "At a charge of 0 the defect can capture a hole from the valence-band top, which frees 0.74 eV. The atoms then move, by 7.8 amu^½ Å in mass-weighted distance, and give 0.44 eV to phonons, so the emission peaks at 0.30 eV. Of that relaxation, 0.05 eV is the correction for the cell's size, mostly for the ions' polarisation beyond it. The motion and its forces are only those within the cell. By the forces that set off that motion, the phonons' mean energy is 11 meV, and so the Huang–Rhys factor is 41. That makes the band 0.16 eV wide at half its height in the cold, and 0.36 eV at 300 K. The two states' parabolas cross 0.05 eV up, which is the classical barrier to capture without light. Any error in HSE06's gap passes into these energies. This capture is at the level (+1/0), 0.74 eV above the valence-band top and 0.37 eV below the conduction-band bottom. That isn't among the levels above, since the state at a charge of 0 misses being stable by 0.22 eV where it comes nearest. In that state, with one unpaired electron and 35% of the atoms' spin on one S, it has 2 S at 2.03 Å and 1 Se at 3.25 Å, where Bi had 3 S at 2.75 Å and 3 Se at 3.06 Å (of which 2 Se are now 3.52 to 3.55 Å away and 1 S is now 3.15 Å away), and lies 0.6 Å off the site. Stiff modes rule the phonons' mean energy, so the Huang–Rhys factor is a lower bound. By these energies so much of what the capture frees goes to phonons that it would hardly give light, so its peak and width are only for information. In our tests in GaN, this method's emission peaks were 0.15 to 0.9 eV too low.", "The remaining notes are on the crystal's structure and ground state.", "The crystal lies 23 meV per atom above another structure of this formula, one built by analogy with a form of Bi₂Te₂S, in space group R-3m."], "on_the_method": {"known_error": "This sort of defect wasn't checked systematically, but donors' levels deeper than 0.1 eV were 0.4 eV from measured ones on average, and anion vacancies' 0.6 eV; formation energies were 0.5 eV off for Schottky and Frenkel pairs, nearly all in halides, and a like calculation of neutral oxygen vacancies was 0.8 eV off."}}, "run_times": {"this_property": ["Our DFT code, r²SCAN single point, 2 runs (5 atoms): 7 s (100 k-points) and 9 s (338 k-points) on 4 vCPUs (AMD EPYC).", "Our DFT code, r²SCAN single point with band energies, 2 runs (5 atoms, 200 k-points): 10 s (bands at 7 k-points) and 19 s (bands at 104 k-points) on 4 vCPUs (AMD EPYC).", "Our DFT code, HSE06 single point with band energies (5 atoms, 121 k-points, bands at 5 k-points): 90 s on 16 vCPUs (AMD EPYC).", "Our DFT code, r²SCAN single point with band energies (5 atoms, 144 k-points, bands at 4 k-points): 7 s on 4 vCPUs (AMD EPYC).", "Our DFT code, r²SCAN DFPT Γ-point phonons, permittivity and Born charges with their ground state (5 atoms, 200 k-points, 675-point k-mesh for the density and further k-points of its own for the field's response): 69 s on 16 vCPUs (AMD EPYC).", "pydefect, finite-size charge corrections, 13 runs: 2 to 3 s each on 4 vCPUs, summing to 35 s.", "Its runs, timed or not, include those on the perfect crystal, and any on an element, but not those behind its hull of competing phases."]}}